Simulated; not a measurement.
{"formula": "Ta4GeC2P", "space_group": "P-6m2", "property": "optical response and colour of a metal", "method": {"name": "r²SCAN", "program": "dft", "known_error": "In our tests on 21 metals, its reflectance near 633 nm missed the measured one by 4 percentage points in the median, but by 19 to 28 in copper, TiN and AuAl₂, and in an earlier test by 38 in VN."}, "notes": ["The spectrum is that of independent particles, without local fields or spin–orbit coupling. The free electrons' damping isn't calculated, but taken as 0.1 eV. The transitions between bands are smeared by 0.1 eV, and their lifetimes, which would smooth peaks and dips, are left out.", "A reflectance is a flat surface's at normal incidence, and the colour is that of its mirror reflection in daylight. They and ε are means over polarisations. The film is free-standing and has that mean ε, and the sunlight is AM1.5G. The sphere is far smaller than the wavelength, and a value for a range is a mean over photon energy.", "The lowest plasmon is taken as the first energy at which ε₁ rises through zero with an ε₂ under 2, or under 5 if that zero is sharp. The strongest peak of energy loss can lie far higher. Over 8 eV ε₁ often grazes zero, so the plasmon can be many eV wide, and another zero could have counted. Its energy hasn't been tested against measurement."], "values": {"unscreened_plasma_energy_of_free_electrons_eV": 4.32, "least_unscreened_plasma_energy_over_polarisations_eV": 4.26, "polarisation_of_plasmon_and_onset": "none, as they are those of the mean ε", "lowest_plasmon_eV": 22.09, "interband_onset_eV": null, "reflectance_percent": {"450 nm": 50, "550 nm": 54, "633 nm": 58, "650 nm": 57}, "permittivity_at_633_nm": {"ε1": 0.18, "ε2": 25}, "interband_ε2": {"0.5 eV": 51, "0.75 eV": 30, "1 eV": 35, "1.25 eV": 38, "1.5 eV": 30, "2 eV": 24, "3 eV": 16, "5 eV": 11}, "colour_CIELAB": {"L*": 79, "a*": 2, "b*": 4, "C*": 5}, "sunlight_absorbed_by_an_opaque_piece_percent": 43, "daylight_through_a_10_nm_film_percent": 22, "width_of_hyperbolic_range_eV": 0.0, "absorption_of_a_small_sphere_in_water_um2_per_um3": {"400 to 700 nm": 13, "700 to 1350 nm": 4.3}, "mean_interband_ε2_from_800_to_2500_nm": 35}, "structure": {"cell": {"a": 3.286, "c": 11.808}, "sites": [["Ta", "2g", 0, 0, 0.3545], ["Ta", "2h", "1/3", "2/3", 0.1605], ["Ge", "1a", 0, 0, 0], ["C", "2i", "2/3", "1/3", 0.2553], ["P", "1d", "1/3", "2/3", 0.5]], "relaxed_in": "r²SCAN", "starting_structure": "a calculated one from the Open Quantum Materials Database"}, "ground_state": {"method": "r²SCAN", "program": "dft", "energy_above_hull_meV_per_atom": 14, "magnetic_order": "none"}, "notes_on_the_results": {"notes": ["The free electrons' plasma energy is 4.32 eV (4.3 across c and 4.4 along c). The mean ε₁ first rises through zero at 0.79 eV, but with an ε₂ of 33 that is too damped to count as a plasmon. The lowest zero that is sharp, or has little loss, is the plasmon at 22.09 eV.", "Up to 8 eV, the mean ε₂ of the transitions between bands has a local peak of 41 at 1.2 eV. It is already over 1 at 0.3 eV, the lowest energy that is looked at, so no onset is given. A clear window, in which it stays under 1 just above the plasmon, is looked for only where the plasmon lies under 5 eV.", "At 633 nm, by axis, ε is 4.4 + 24i across c and −8.3 + 29i along c. Depending on the polarisation, it reflects 54% across c and 65% along c, a contrast of 11 points.", "The absorption of a small sphere of it in water has no strong, clear peak between 0.5 and 5 eV, but rises to 47 μm² per μm³ by 5 eV. The sphere's plasmon needs ε₁ near −3.5 and a small ε₂.", "From 1.47 eV to 2.88 eV, ε₁ is negative for one polarisation and positive for another, and that is the widest of several such stretches. But to count as hyperbolic it has to be larger in size than ε₂ in both, and no such range is 0.05 eV wide. Within that stretch it comes nearest at 1.90 eV, where ε is 6.0 + 24i across c and −7.8 + 31i along c."]}, "run_times": {"this_property": ["r²SCAN single point with independent-particle optics (8 atoms, 676 k-points, 96 bands, k·p interpolation between the k-points): 71 s on 4 vCPUs (AMD EPYC)."]}}